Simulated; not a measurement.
{"formula": "Na4Be2SnSi6O18·2H2O", "space_group": "C2/c", "property": "Mössbauer parameters", "of": {"nucleus": "119Sn"}, "method": {"name": "r²SCAN", "program": "dft", "known_error": "In our tests its isomer shifts missed 27 measured ones by 0.12 mm/s on average, and its splittings were typically a quarter off, and too large for tin(II)."}, "notes": ["The parameters are for atoms at rest. Velocities are for the γ ray of 23.87 keV. The splitting has the sign of eQVzz, for the excited level's tabulated quadrupole moment Q of −132 mb (Stone, IAEA, INDC(NDS)-0833, 2021).", "The isomer shift is against CaSnO₃ or SnO₂, from the density at the nucleus by a straight line that is fitted to the measured shifts of 27 sites. How well it ranks similar crystals hasn't been tested.", "Spin–orbit coupling is left out, which can move the gradients at and beside Sn. In our tests it moved some heavy elements' by next to nothing, and Bi's in Bi₂Se₃ by over half.", "The remaining notes are on the crystal's structure and ground state.", "The gap in r²SCAN is typically 20 to 30% too narrow, by our tests."], "values": {"sites": {"Sn": {"isomer_shift_mm_per_s": -0.14, "quadrupole_splitting_mm_per_s": 0.17, "Vzz_1e21_V_per_m2": -2.05, "asymmetry": 0.26, "Vzz_axis": "at 14° to its shortest bond (to O)"}}}, "structure": {"cell": {"a": 20.633, "b": 7.417, "c": 12.001, "beta": 117.33}, "sites": [["Na", "8f", 0.0535, 0.2328, 0.2002], ["Na", "8f", 0.243, 0.0592, 0.268], ["Be", "4e", 0, 0.5787, 0.25], ["Be", "4e", 0, 0.8936, 0.25], ["Sn", "4c", 0.25, 0.25, 0], ["H", "8f", 0.1847, 0.1389, 0.4168], ["H", "8f", 0.1881, 0.3447, 0.4015], ["Si", "8f", 0.1021, 0.0574, 0.9994], ["Si", "8f", 0.1041, 0.4645, 0.9939], ["Si", "8f", 0.1173, 0.24, 0.6968], ["O", "8f", 0.0398, 0.454, 0.3693], ["O", "8f", 0.0435, 0.0194, 0.3675], ["O", "8f", 0.0552, 0.2633, 0.7408], ["O", "8f", 0.0837, 0.2637, 0.0271], ["O", "8f", 0.1008, 0.0548, 0.6157], ["O", "8f", 0.1196, 0.4149, 0.6177], ["O", "8f", 0.1816, 0.231, 0.3559], ["O", "8f", 0.1819, 0.4553, 0.9909], ["O", "8f", 0.1858, 0.0528, 0.0203], ["O", "8f", 0.2, 0.2193, 0.8083]], "relaxed_in": "r²SCAN", "starting_structure": "a calculated one from the Materials Project"}, "ground_state": {"method": "r²SCAN", "program": "dft", "energy_above_hull_meV_per_atom": 0, "magnetic_order": "none"}, "notes_on_the_results": {"notes": ["By Löwdin's projections, Sn's valence shell holds 0.77 s and 1.43 p electrons, of which the p orbital along the axis of Vzz holds 0.47 electrons, and the two across it 0.48 each on average. These counts move charge from anions to cations, so they compare only between sites with like neighbours, and to about 0.03 electron. In our tests an imbalance of under 0.2 electron followed the gradient poorly. In a few test crystals an s electron was worth about +3.6 mm/s of shift, and a p electron −0.4."]}, "run_times": {"this_property": ["r²SCAN single point with electric field gradients (74 atoms, 45 k-points): 33 s on 16 vCPUs (AMD EPYC).", "r²SCAN single point (74 atoms, 45 k-points): 36 s on 16 vCPUs (AMD EPYC).", "Together these used 18 vCPU-minutes."]}}